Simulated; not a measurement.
{"formula": "FrPaF6", "space_group": "R-3", "property": "spin–orbit splittings at the band edges", "method": {"name": "r²SCAN with spin–orbit coupling", "program": "dft", "known_error": "In our tests on 11 semiconductors with no atom heavier than tellurium, r²SCAN's split-off energies were typically 5% under the measured ones (in Carrier and Wei, arXiv:cond-mat/0403409), while its gaps are usually too narrow, and its spin splittings have had only one test against measurement (Sakano et al., arXiv:1205.3005)."}, "notes": ["The bands, and so the gap, were made self-consistent with spin–orbit coupling, with no atom moved.", "The crystal has an inversion, which with time reversal keeps every level twofold, so no band's spins are split.", "Coordinates of k are in the reciprocal axes of the conventional cell.", "The remaining notes are on the crystal's structure and ground state.", "Rough estimates, from structures that learned potentials relaxed, put some other structures of this formula higher, and DFT didn't calculate them.", "Nearly all the compounds of Fr from which the hull is built are copies of like elements' compounds, so a missing competing phase is likelier than usual.", "Few compounds of Pa have been made, so a missing competing phase is likelier than usual.", "Where empty 5f levels set the gap, that in r²SCAN can be far narrower than a hybrid functional's, and we haven't tested it against measurement.", "With spin–orbit coupling a gap in r²SCAN is usually too narrow, so it needn't be nearer the real one than the gap without."], "values": {"r²SCAN_gap_without_the_coupling_eV": 4.82, "r²SCAN_gap_with_the_coupling_eV": 4.43, "valence_top_at": "zone-boundary point k = (0.5, 0.5, 0)", "conduction_bottom_at": "zone-boundary point k = (0, 1, 0.5)", "valence_spin_splitting_meV": 0, "valence_spin_splitting_coefficient_α_eV_Å": 0, "conduction_spin_splitting_meV": 0, "conduction_spin_splitting_coefficient_α_eV_Å": 0}, "structure": {"cell": {"a": 8.142, "c": 8.496}, "sites": [["Fr", "3a", 0, 0, 0], ["Pa", "3b", 0, 0, 0.5], ["F", "18f", 0.0427, 0.2244, 0.6491]], "relaxed_in": "r²SCAN", "starting_structure": "a guess, made by putting other elements into another crystal's structure, with its cell estimated from like compounds, by learned potentials and a fit to DFT's volumes"}, "ground_state": {"method": "r²SCAN", "program": "dft", "energy_above_hull_meV_per_atom": 0, "magnetic_order": "none"}, "notes_on_the_results": {"notes": ["Without the coupling, the valence edge at the zone-boundary point k = (0.5, 0.5, 0) has three levels within 392 meV. With it, the second pair of levels there lies 308 meV lower than the first, and the third 840 meV lower. The closest fit to one threefold level has a split-off energy of 630 meV. That doesn't count as a value, since levels so far apart may be unrelated, and fit by chance.", "Without the coupling, the conduction edge isn't a threefold level that lies clear of the other bands, so it gets no split-off energy."]}, "run_times": {"this_property": ["r²SCAN+SOC single point with band energies (8 atoms, 54 k-points, with a search for the band edges over many further k-points): 82 s on 16 vCPUs (Intel Xeon)."]}}